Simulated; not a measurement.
{"formula": "YPdZn4", "space_group": "Cmcm", "property": "plasma frequency and Fermi velocity", "method": {"name": "r²SCAN", "program": "The DFT code and BoltzTraP2 26.3.1", "known_error": "In our tests on 28 metals, its plasma frequencies missed the measured ones by 13% in the median and were mostly too high, most of all in the magnets Fe and FeSn, at 1.7 and 2.6 times the measured."}, "notes": ["BoltzTraP2 interpolated the bands from 3336 irreducible k-points. The sums over the Fermi surface are at 300 K, without spin–orbit coupling. The plasma frequency is Drude's, unscreened. All electrons are taken to have one mean free path λ, which isn't calculated. Correlations that make electrons heavier are left out."], "values": {"plasma_frequency_eV": 4.94, "rms_fermi_velocity_1e5_m_per_s": 5.89, "resistivity_times_mean_free_path_1e-16_ohm_m2": 12.6, "lowest_plasma_frequency_eV": 4.21, "highest_plasma_frequency_eV": 5.95, "resistivity_times_mean_free_path_along_best_axis_1e-16_ohm_m2": 8.86, "resistivity_times_mean_free_path_along_worst_axis_1e-16_ohm_m2": 16.5}, "structure": {"cell": {"a": 4.03, "b": 15.723, "c": 6.558}, "sites": [["Y", "4c", 0, 0.3802, 0.25], ["Pd", "4c", 0, 0.7335, 0.25], ["Zn", "4a", 0, 0, 0], ["Zn", "4c", 0, 0.5702, 0.25], ["Zn", "8f", 0, 0.1692, 0.0589]], "relaxed_in": "r²SCAN", "starting_structure": "a calculated one from the Alexandria database"}, "ground_state": {"method": "r²SCAN", "program": "dft", "energy_above_hull_meV_per_atom": 105, "magnetic_order": "none"}, "notes_on_the_results": {"notes": ["The plasma frequency is 5.95 eV along a, 4.49 along b and 4.21 along c, with a root mean square of 4.94. On their own k-mesh, these sums have 0.47 states per eV and atom at the Fermi level.", "The resistivity times λ is 8.86 × 10⁻¹⁶ Ω m² along a, 15.5 along b and 16.5 along c, with a harmonic mean of 12.6."]}, "run_times": {"this_property": ["r²SCAN single point with band energies, 11 runs (12 atoms, 240 k-points): from 14 s (bands at 80 k-points) to 1.8 min (bands at 1,112 k-points) on 16 vCPUs (Intel Xeon), summing to 6.9 min.", "BoltzTraP2, band interpolation and Boltzmann transport, 4 runs (12 atoms, 9 bands): from 5 s (80 irreducible k-points) to 16 s (1,224 irreducible k-points) on 4 vCPUs (AMD EPYC), summing to 38 s.", "BoltzTraP2, band interpolation and Boltzmann transport (12 atoms, 9 bands, 3,336 irreducible k-points): 44 s on 32 vCPUs (AMD EPYC).", "Together these used 2.3 vCPU-hours."]}}